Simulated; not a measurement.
{"formula": "Nd2CuO4", "space_group": "I4/mmm", "property": "relaxed structure and ground state", "method": {"name": "vdW-DF2", "program": "VASP 6.6.1", "in_general": "The crystal is relaxed with density functional theory in VASP, a plane-wave PAW code, using vdW-DF2, a nonlocal van der Waals functional, with spin. DFT starts from a learned potential's guess (PET-MAD or PET-OMat) where that lies near the starting structure, and from the starting structure too where the guess goes far. A few collinear magnetic orders are tried wherever a moment survives, and the relaxation keeps the starting symmetry unless such an order lowers it. All this is at 0 K, for perfectly ordered crystals, without zero-point energy, spin–orbit coupling or a Hubbard U. VASP gives the energies, forces and stresses, and our own optimiser moves the atoms and the cell, with the stress corrected for the finite cutoff.", "caveats": ["Holding 4f in the core can leave false steps in formation energy against La and Lu, which keep it in the valence. We haven't measured them in vdW-DF2. A frozen 4f shell overstates the lanthanides' contraction. In our r²SCAN tests against measured cells, insulators' volumes were typically 2% too large with Pr or Nd and 1 to 2% too small with Dy to Tm, against 0.5% too large with Y, La or Lu.", "The ground state's runs didn't search the filling of the open d or f shell, so a state of lower energy, perhaps with a gap, may have been missed.", "Our PAW files hold the 4f electrons of Nd in the core, as those of a trivalent ion, so its 4f moments and levels are left out unless a method treats that shell by name."]}, "notes": ["Nd is calculated as trivalent, with its 4f electrons held in the core, so their moment and levels are left out.", "Holding 4f in the core can leave false steps in formation energy against La and Lu, which keep it in the valence. We haven't measured them in vdW-DF2. A frozen 4f shell overstates the lanthanides' contraction. In our r²SCAN tests against measured cells, insulators' volumes were typically 2% too large with Pr or Nd and 1 to 2% too small with Dy to Tm, against 0.5% too large with Y, La or Lu."], "values": {"volume_Å3_per_atom": 14.8, "density_g_per_cm3": 6.67, "formation_energy_eV_per_atom": -2.885, "band_gap_eV": 0.0, "magnetic_order_without_4f_moments": "ferromagnetic", "net_spin_moment_without_4f_moments_μB_per_formula_unit": 0.11, "largest_atomic_spin_moment_without_4f_moments_μB": 0.06}, "structure": {"cell": {"a": 4.062, "c": 12.561}, "sites": [["Nd", "4e", 0, 0, 0.3498], ["Cu", "2a", 0, 0, 0], ["O", "4c", 0, 0.5, 0], ["O", "4d", 0, 0.5, 0.25]], "relaxed_in": "vdW-DF2", "starting_structure": "a measured one from the Crystallography Open Database", "before_relaxation": {"space_group": "I4/mmm", "cell": {"a": 3.949, "c": 12.187}, "sites": [["Nd", "4e", 0, 0, 0.3511], ["Cu", "2a", 0, 0, 0], ["O", "4c", 0, 0.5, 0], ["O", "4d", 0, 0.5, 0.25]]}}, "measured": ["Measured at 293 K: a = 3.949 Å and c = 12.187 Å (Makarova et al., Acta Crystallographica B, 1996; COD 2101454). The relaxed volume is 9.1% larger. In the measured cell, the relaxed fractional coordinates put every atom within 0.02 Å of its measured place."], "notes_on_the_results": {"notes": ["Relaxed Nd₂CuO₄: space group I4/mmm, 7 atoms in the primitive cell, 14.80 Å³ per atom, 6.67 g/cm³", "Neighbours: Nd has 8 O (4 at 2.39 and 4 at 2.77 Å) [NdO₈ cube]. Cu has 4 O at 2.03 Å [CuO₄ square]. O1 has 2 Cu at 2.03 Å (180° apart) and 4 Nd at 2.77 Å. O2 has 4 Nd at 2.39 Å. The shortest Nd–Cu distance is 3.44 Å and Nd–Nd 3.77 Å.", "Formation energy: −2.885 eV per atom, from double hcp Nd (space group P6_3/mmc), fcc Cu (space group Fm-3m) and O₂ molecules.", "Magnetism: undecided, since the lowest states are too close to rank with confidence. The results here are for one of them, which is ferromagnetic, with a net moment of 0.11 μB per formula unit (μ₀M = 0.012 T). The pairs that O bridges at over 140° are Cu–O–Cu at 4.06 Å (180°). The moments within atomic spheres, whose radii are about 0.4 of each atom's shortest bond and so grow with it, are Cu 0.06 μB. Nd's 4f moment is left out, since its 4f electrons are held in the core.", "This is the lowest state found from five collinear starts. On the structure relaxed from parallel spins, rougher runs with fewer k-points give the states these energies in meV per Cu, by the share of Cu–Cu pairs that are opposed: parallel (0.2 μB on Cu), −12.3; all at 4.06 Å (0.2 μB on Cu), −10.8; no moments, 0. With the full k-points, and relaxed only where that promised a gain, the best other state lies 0.8 meV per Cu higher.", "Band gap (vdW-DF2): none, so it is a metal. The density of states at the Fermi level, averaged over about 0.1 eV, is 0.11 per eV per atom. Its spin polarisation is 3%, in favour of the minority spin."]}, "run_times": {"this_calculation": ["VASP, vdW-DF2 single point, 18 runs: from 23 s (7 atoms, 200 k-points, light settings) to 9.9 min (14 atoms, 256 k-points, spin-polarised) on 16 vCPUs, summing to 54 min.", "The learned potential PET-OMat, finite-difference Hessian to precondition DFT's relaxation (7 atoms): 8 s on 4 vCPUs (Intel Xeon).", "VASP, vdW-DF2 relaxation (7 atoms, 243 k-points, 3 steps): 80 s on 16 vCPUs (AMD EPYC).", "VASP, vdW-DF2 single point with band energies (7 atoms, 512 k-points, bands at 111 k-points, spin-polarised): 2.2 min on 16 vCPUs (AMD EPYC).", "Together these used 15 vCPU-hours."]}}